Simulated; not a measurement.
{"formula": "Ag2CuP4O12", "space_group": "C2/c", "property": "band gap", "method": {"name": "HSE06, without phonons or spin–orbit coupling", "program": "dft", "known_error": "In our tests on nine magnetic oxides of copper, HSE06's gap was always wider than the measured one, by 1.4 eV on average."}, "notes": ["HSE06's band edges were sought on its k-mesh, at points where the ground state's bands lie at or near their edges, and where its own levels pointed to a narrower gap. So a place that symmetry doesn't fix is usually taken from those bands, and is only rough.", "Excitations within a partly filled d shell can absorb light far below this gap.", "Coordinates of k are in the reciprocal axes of the conventional cell.", "The remaining notes are on the crystal's structure and ground state.", "r²SCAN can choose the wrong magnetic order, or give one to a crystal that really has none."], "caution": "The crystal's structure or ground state is in some doubt; see the notes after the results.", "structure": {"cell": {"a": 9.554, "b": 13.109, "c": 7.804, "beta": 95.32}, "sites": [["Ag", "8f", 0.1652, 0.1564, 0.1791], ["Cu", "4e", 0, 0.6389, 0.25], ["P", "8f", 0.1061, 0.1479, 0.6261], ["P", "8f", 0.1331, 0.4251, 0.1703], ["O", "4e", 0, 0.3757, 0.25], ["O", "4e", 0, 0.9025, 0.25], ["O", "8f", 0.0586, 0.1234, 0.4444], ["O", "8f", 0.1117, 0.4626, 0.6446], ["O", "8f", 0.1298, 0.2579, 0.677], ["O", "8f", 0.165, 0.36, 0.0232], ["O", "8f", 0.2465, 0.0855, 0.673]], "relaxed_in": "r²SCAN", "starting_structure": "a calculated one from the Materials Project"}, "values": {"band_gap_eV": 3.4, "gap_type": "direct", "valence_top_at": "near k = (0.12, 0.03, −0.39)", "conduction_bottom_at": "near k = (0.12, 0.03, −0.39)", "least_direct_gap_eV": 3.4, "sizes_of_the_largest_moments_within_atomic_spheres_μB": {"Cu": 0.8}}, "ground_state": {"method": "r²SCAN", "program": "dft", "energy_above_hull_meV_per_atom": 0, "band_gap_eV": 1.13, "magnetic_order": "ferromagnetic", "kind_of_order_is_decided_in_this_method": false}, "notes_on_the_results": {"notes": ["Both edges belong to the minority spin.", "The conduction bands are as low at Γ, to within 0.01 eV.", "The remaining notes are on the crystal's structure and ground state.", "The magnetic order is undecided, since the lowest states are too close to rank with confidence."]}, "run_times": {"this_property": ["HSE06 single point with band energies (38 atoms, 3×3×3 k-mesh, bands at 6 k-points, spin-polarised): 74 s on 32 vCPUs (AMD EPYC)."]}}